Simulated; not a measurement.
{"formula": "Y3NiRu", "space_group": "Pmmn", "property": "plasma frequency and Fermi velocity", "method": {"name": "r²SCAN", "program": "The DFT code and BoltzTraP2 26.3.1", "known_error": "In our tests on 28 metals, its plasma frequencies missed the measured ones by 13% in the median and were mostly too high, most of all in the magnets Fe and FeSn, at 1.7 and 2.6 times the measured."}, "notes": ["BoltzTraP2 interpolated the bands from 408 irreducible k-points. The sums over the Fermi surface are at 300 K, without spin–orbit coupling. The plasma frequency is Drude's, unscreened. All electrons are taken to have one mean free path λ, which isn't calculated. Correlations that make electrons heavier are left out."], "values": {"plasma_frequency_eV": 2.7, "rms_fermi_velocity_1e5_m_per_s": 2.89, "resistivity_times_mean_free_path_1e-16_ohm_m2": 20.6, "lowest_plasma_frequency_eV": 2.43, "highest_plasma_frequency_eV": 2.86, "resistivity_times_mean_free_path_along_best_axis_1e-16_ohm_m2": 18.3, "resistivity_times_mean_free_path_along_worst_axis_1e-16_ohm_m2": 25.8}, "structure": {"origin_choice": 2, "cell": {"a": 4.156, "b": 9.003, "c": 6.093}, "sites": [["Y", "2a", 0.25, 0.25, 0.2483], ["Y", "4e", 0.25, 0.0543, 0.7413], ["Ni", "2b", 0.25, 0.75, 0.0425], ["Ru", "2b", 0.25, 0.75, 0.4435]], "relaxed_in": "r²SCAN", "starting_structure": "a calculated one from the Alexandria database"}, "ground_state": {"method": "r²SCAN", "program": "dft", "energy_above_hull_meV_per_atom": 70, "magnetic_order": "none"}, "notes_on_the_results": {"notes": ["The plasma frequency is 2.86 eV along a, 2.78 along c and 2.43 along b, with a root mean square of 2.70. On their own k-mesh, these sums have 0.76 states per eV and atom at the Fermi level.", "The resistivity times λ is 18.3 × 10⁻¹⁶ Ω m² along a, 19.2 along c and 25.8 along b, with a harmonic mean of 20.6."]}, "run_times": {"this_property": ["r²SCAN single point with band energies, 5 runs (10 atoms, 210 k-points): from 8 s (bands at 162 k-points) to 19 s (bands at 320 k-points) on 16 vCPUs (AMD EPYC), summing to 72 s.", "BoltzTraP2, band interpolation and Boltzmann transport, 3 runs (10 atoms, 9 bands): from 2 s (69 irreducible k-points) to 4 s (408 irreducible k-points) on 4 vCPUs (AMD EPYC), summing to 9 s.", "Together these used 20 vCPU-minutes."]}}